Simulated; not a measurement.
{"formula": "SrTiSi2O7", "space_group": "C2", "property": "orbital make-up of the electronic states", "method": {"name": "r²SCAN, with Löwdin's projections of the states", "program": "our DFT code", "known_error": "In our tests on 61 crystals, our DFT code and VASP agreed within 0.05 eV on a centre and 1 point on a share nine times in ten, but another choice of orbitals often changes a share by 10 to 60% of itself, and typically moves a centre by 0.1 eV, or by 0.3 for an early metal's d and 0.7 for a metal's p."}, "notes": ["Our DFT code projects the states on free atoms' orbitals, made orthogonal by Löwdin's method, and our own script averages over energy, so counts and shares are approximate.", "A shell's centre is the mean energy of the middle 80% of its filled states, over all its element's atoms, and its marks are the means around their 10% and 90% points. Its count includes its share of the bonds, so a formally empty shell has one too.", "What a shell has below the lowest energy that is counted, as in the 2s bands of N, O and F, is left out, so its count can be short.", "Energies are from the valence-band top, and states are counted down to −12 eV. A shell may have gaps between its marks, so its centre is a mean and needn't be a level. Weight in a distant band can pull a mark far out, and the centre too.", "The shares of the highest filled and the lowest empty state are means over any states that are degenerate with them. Those within 0.3 eV can differ, since a flatter band nearby can outweigh that state.", "The rest of the states lies in shells that aren't named, such as most elements' outer s, or in no orbital, as between the atoms. Most metals' empty p shells aren't projected on, so their neighbours' counts and shares take in part of that weight.", "The empty d shell of Sr is projected on for the shares, and not for the counts.", "The d shell of Sr is wide enough to take in part of the neighbours' states, so its weight in the filled states can be too high.", "The remaining notes are on the crystal's structure and ground state.", "In a wide-gap oxide of Ti, V, Nb, Ta, Mo or W, the gap in r²SCAN is typically 0 to 15% below the measured edge of absorption, by our tests."], "values": {"filled_shells": {"Ti 3d": {"electrons_per_atom": 1.9, "centre_eV": -3.35, "lower_mark_eV": -5.5, "upper_mark_eV": -1.3}, "Si 3p": {"electrons_per_atom": 0.9, "centre_eV": -4.2, "lower_mark_eV": -6.0, "upper_mark_eV": -1.8}, "O 2p": {"electrons_per_atom": 5.1, "centre_eV": -2.55, "lower_mark_eV": -5.4, "upper_mark_eV": -0.5}}, "shares_within_0.3_eV_of_the_valence_band_top_percent": {"O 2p": 96, "Sr 4d": 1, "Si 3p": 1, "Ti 3d": 1, "the rest": 2}, "shares_within_0.3_eV_of_the_conduction_band_bottom_percent": {"Ti 3d": 83, "O 2p": 12, "Si 3p": 2, "Sr 4d": 1, "the rest": 3}, "shares_of_the_highest_filled_state_percent": {"O 2p": 97, "Si 3p": 1, "the rest": 1}, "shares_of_the_lowest_empty_state_percent": {"Ti 3d": 84, "O 2p": 10, "Si 3p": 1, "Sr 4d": 1, "the rest": 4}}, "structure": {"cell": {"a": 6.864, "b": 8.371, "c": 4.607, "beta": 99.07}, "sites": [["Sr", "2a", 0, 0, 0], ["Ti", "2a", 0, 0.5924, 0], ["Si", "4c", 0.213, 0.2688, 0.4289], ["O", "2b", 0, 0.1934, 0.5], ["O", "4c", 0.1358, 0.774, 0.2694], ["O", "4c", 0.1644, 0.4338, 0.2402], ["O", "4c", 0.2075, 0.6339, 0.7809]], "relaxed_in": "r²SCAN", "starting_structure": "a calculated one from the Alexandria database"}, "ground_state": {"method": "r²SCAN", "program": "our DFT code", "energy_above_hull_meV_per_atom": 59, "magnetic_order": "none"}, "notes_on_the_results": {"notes": ["The remaining notes are on the crystal's structure and ground state.", "Another structure of this formula, one from the Materials Project in space group Cmcm, lies 46 meV per atom below the crystal."]}, "run_times": {"this_property": ["Our DFT code, r²SCAN single point with density of states, 2 runs (11 atoms, 150 k-points, 1,452-point k-mesh for the density of states): 37 to 50 s each on 16 vCPUs (Intel Xeon).", "Of these, the runs added for the analysis of the shells (methods run: r²SCAN) used 9.9 vCPU-minutes.", "Of these, the runs added for the analysis of the band edges (methods run: r²SCAN) used 13 vCPU-minutes.", "A calculation may also rest on runs that weren't added for it."]}}